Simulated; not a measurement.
{"formula": "Sc4Ir7Ge6", "space_group": "Im-3m", "property": "Bader charges", "method": {"name": "r²SCAN, with Bader's analysis of the density", "program": "our DFT code", "known_error": "In our tests on over 100 crystals, our DFT code's and VASP's mean charges of an element differed by 0.01 e in the median, and by about 0.3 e at most, in perchlorates, where our DFT code's match a calculation with all the electrons."}, "notes": ["A Bader charge is not an oxidation state: in a salt it's usually smaller, and in an alloy it also counts how the atoms share the space.", "Our own script averages the atoms' charges, and gives any maximum of the density on a bond between two like atoms of a non-metal or metalloid to those atoms.", "Electrons between the atoms, as in an electride, count as an atom's unless the density has a maximum there.", "The values leave out spin–orbit coupling."], "values": {"mean_charges_e": {"Sc": 1.7, "Ir": -1.02, "Ge": 0.06}, "mean_basin_volumes_Å3": {"Sc": 10.1, "Ir": 19.8, "Ge": 15.2}}, "structure": {"cell": {"a": 8.147}, "sites": [["Sc", "8c", 0.25, 0.25, 0.25], ["Ir", "2a", 0, 0, 0], ["Ir", "12d", 0.25, 0, 0.5], ["Ge", "12e", 0.3131, 0, 0]], "relaxed_in": "r²SCAN", "starting_structure": "a calculated one from the Materials Project"}, "ground_state": {"method": "r²SCAN", "program": "our DFT code", "energy_above_hull_meV_per_atom": 0, "magnetic_order": "none"}, "run_times": {"this_property": ["Our DFT code, r²SCAN single point with Bader charges (17 atoms, 7×7×7 k-mesh): 35 s on 4 vCPUs (AMD EPYC)."]}}